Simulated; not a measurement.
{"formula": "YbS", "space_group": "Fm-3m", "property": "the electronic and static permittivities, Born charges and optical vibrations at Γ", "method": {"name": "the dielectric response, starting from the crystal as relaxed in r²SCANh", "program": "Our DFT code for the ground state", "in_general": "Perturbation theory gives the electronic permittivity and, except in most magnets, the Born charges. Where it can't take the ground state's functional, another stands in. Harmonic vibrations give the ions' part. Against measurements, r²SCAN's electronic permittivity was typically 5% off (HSE06's 2%), at worst 31% high or 66% low, and the top frequency 3%. Across 120 crystals, r²SCAN's static permittivity was typically 4% off below 20, and 21% above. Our DFT code gives the electrons' response and force constants. A repeat uses VASP. Our own scripts take slopes where runs give only forces or Berry phases, impose symmetry and sum rules, find the modes, and apply Gonze and Lee's formulas."}, "values": {"electronic_permittivity": null, "static_permittivity": null, "refractive_index": null, "birefringence": null, "lowest_optical_vibration_at_Γ_in_cm⁻¹": null, "highest_vibration_at_Γ_without_the_longitudinal_shift_in_cm⁻¹": null, "highest_vibration_at_Γ_with_the_longitudinal_shift_in_cm⁻¹": null}, "structure": {"cell": {"a": 5.629}, "sites": [["Yb", "4a", 0, 0, 0], ["S", "4b", 0.5, 0.5, 0.5]], "relaxed_in": "r²SCANh", "starting_structure": "a measured one from the Crystallography Open Database"}, "notes_on_the_results": {"notes": ["Permittivity: no result. In r²SCANh the crystal has no gap, or almost none, and a hybrid's response is calculated here only for an insulator."]}}